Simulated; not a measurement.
{"formula": "BaYCu2O5", "space_group": "P4/mmm", "property": "magnetocrystalline anisotropy and orbital moments", "method": {"name": "r²SCAN with spin–orbit coupling, by second variation with a local stand-in for r²SCAN's exchange–correlation kernel in the spins' response", "program": "dft", "known_error": "On 20 ferromagnetic metals in our tests, given their measured structures and orders, it had the measured easy direction for 15 and the anisotropy constant within a factor of two for 10, but another order can reverse its sign."}, "notes": ["These values belong to the calculated collinear order, which may well not be the real one, and another order would have others.", "The finest k-mesh has 1,944 points, with 127 empty bands and a smearing of 0.1 eV.", "An element's sites are numbered as they come in the structure.", "The remaining notes are on the crystal's structure and ground state.", "Without a U, r²SCAN can turn an insulating oxide or halide with moments into a metal.", "r²SCAN can give a metal moments that are too large, or that the real one lacks, and can choose the wrong order."], "caution": "The crystal's structure or ground state is in some doubt; see the notes after the results.", "values": {"anisotropy_constant_MJ_per_m3": null}, "structure": {"cell": {"a": 3.86, "c": 7.473}, "sites": [["Ba", "1a", 0, 0, 0], ["Y", "1b", 0, 0, 0.5], ["Cu", "2h", 0.5, 0.5, 0.2682], ["O", "1c", 0.5, 0.5, 0], ["O", "4i", 0, 0.5, 0.3111]], "relaxed_in": "r²SCAN", "starting_structure": "a calculated one from the Alexandria database"}, "ground_state": {"method": "r²SCAN", "program": "dft", "energy_above_hull_meV_per_atom": 23, "magnetic_order": "antiferromagnetic"}, "notes_on_the_results": {"notes": ["None of the figures below is given as a value, since r²SCAN opens a gap that the crystal lacks in its ground state.", "Spin–orbit coupling is added to the collinear state by second variation. In r²SCAN the spin moments within atomic spheres are Cu ±0.64, O1 ±0.28 μB. Without spin–orbit coupling, and on a rough k-mesh, the gap is about 0.1 eV, though the ground state's bands touch or overlap between its points.", "The spins come out lying in the plane at right angles to c. Along c they cost 0.313 meV per magnetic atom more, so K = −0.90 MJ/m³, to within about 0.02 from the k-points and their smearing.", "Orbital moments within atomic spheres, in second variation, with the spins along c and then along a, and positive where parallel to the atom's spin: Cu 0.061 and 0.042; O1 0.000 and −0.008 μB.", "In the calculated order, spins are opposed in all of the Cu–Cu pairs at 3.46 Å and in all at 3.86 Å. The real crystal's pattern can be another.", "The remaining notes are on the crystal's structure and ground state.", "The Cu ions lie on a symmetry axis and, by a rough count from the net moment, may have their d level partly filled, and no run started from a Jahn–Teller distortion that alternates from ion to ion. So r²SCAN could have missed a gap that needs such a distortion, or an order of the orbitals or charges."]}, "run_times": {"this_property": ["r²SCAN single point with force-theorem magnetic anisotropy, 2 runs (18 atoms, 243 k-points, spin-polarised): 31 s and 2.3 min (1,944-point k-mesh for the non-self-consistent bands) on 16 vCPUs (AMD EPYC).", "pymatgen, Ewald sums of magnetic dipoles: 2 s on 4 vCPUs (AMD EPYC).", "Together these used 45 vCPU-minutes."]}}